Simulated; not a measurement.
{"formula": "YTi2Ru3", "space_group": "P4/mmm", "property": "optical response and colour of a metal", "method": {"name": "r²SCAN", "program": "dft", "known_error": "In our tests on 21 metals, its reflectance near 633 nm missed the measured one by 4 percentage points in the median, but by 19 to 28 in copper, TiN and AuAl₂, and in an earlier test by 38 in VN."}, "notes": ["The spectrum is that of independent particles, without local fields or spin–orbit coupling. The free electrons' damping isn't calculated, but taken as 0.1 eV. The transitions between bands are smeared by 0.1 eV, and their lifetimes, which would smooth peaks and dips, are left out.", "A reflectance is a flat surface's at normal incidence, and the colour is that of its mirror reflection in daylight. They and ε are means over polarisations. The film is free-standing and has that mean ε, and the sunlight is AM1.5G. The sphere is far smaller than the wavelength, and a value for a range is a mean over photon energy. The dip is the lowest clear local minimum from 390 to 750 nm, and its place is only rough.", "The lowest plasmon is taken as the first energy at which ε₁ rises through zero with an ε₂ under 2, or under 5 if that zero is sharp. The strongest peak of energy loss can lie far higher. Over 8 eV ε₁ often grazes zero, so the plasmon can be many eV wide, and another zero could have counted. Its energy hasn't been tested against measurement."], "values": {"unscreened_plasma_energy_of_free_electrons_eV": 4.96, "least_unscreened_plasma_energy_over_polarisations_eV": 4.63, "polarisation_of_plasmon_and_onset": "none, as they are those of the mean ε", "lowest_plasmon_eV": 11.55, "interband_onset_eV": null, "reflectance_percent": {"450 nm": 58, "550 nm": 56, "633 nm": 59, "650 nm": 59}, "permittivity_at_633_nm": {"ε1": 9.0, "ε2": 35}, "dip_in_reflectance": {"wavelength_nm": 510, "reflectance_percent": 54}, "interband_ε2": {"0.5 eV": 34, "0.75 eV": 18, "1 eV": 17, "1.25 eV": 20, "1.5 eV": 21, "2 eV": 34, "3 eV": 26, "5 eV": 12}, "colour_CIELAB": {"L*": 80, "a*": 3, "b*": 0, "C*": 3}, "sunlight_absorbed_by_an_opaque_piece_percent": 43, "daylight_through_a_10_nm_film_percent": 15, "width_of_hyperbolic_range_eV": 0.0, "absorption_of_a_small_sphere_in_water_um2_per_um3": {"400 to 700 nm": 8.4, "700 to 1350 nm": 4.0}, "mean_interband_ε2_from_800_to_2500_nm": 20}, "structure": {"cell": {"a": 3.143, "c": 9.73}, "sites": [["Y", "1a", 0, 0, 0], ["Ti", "2g", 0, 0, 0.3416], ["Ru", "1d", 0.5, 0.5, 0.5], ["Ru", "2h", 0.5, 0.5, 0.1961]], "relaxed_in": "r²SCAN", "starting_structure": "a guess, made by putting other elements into a known structure and scaling its cell"}, "ground_state": {"method": "r²SCAN", "program": "dft", "energy_above_hull_meV_per_atom": 53, "magnetic_order": "none"}, "notes_on_the_results": {"notes": ["The free electrons' plasma energy is 4.96 eV (5.1 across c and 4.6 along c). The mean ε₁ first rises through zero at 0.94 eV, but with an ε₂ of 20 that is too damped to count as a plasmon. The lowest zero that is sharp, or has little loss, is the plasmon at 11.55 eV.", "Up to 8 eV, the mean ε₂ of the transitions between bands has a local peak of 36 at 1.9 eV. It is already over 1 at 0.3 eV, the lowest energy that is looked at, so no onset is given. A clear window, in which it stays under 1 just above the plasmon, is looked for only where the plasmon lies under 5 eV.", "At 633 nm, depending on the polarisation, it reflects 60% across c and 57% along c, a contrast of 4 points by the unrounded values.", "Between 0.5 and 5 eV, a small sphere of it in water absorbs with its most prominent peak at 1.01 eV, where its cross-section for each volume is 5.3 μm² per μm³ and ε is −0.28 + 16i for the polarisation that absorbs most. By 5 eV that cross-section has risen further, to 41. The sphere's plasmon needs ε₁ near −3.5 and a small ε₂.", "From 2.79 eV to 3.21 eV, ε₁ is negative for one polarisation and positive for another, and that is the widest of several such stretches. But to count as hyperbolic it has to be larger in size than ε₂ in both, and no such range is 0.05 eV wide. Within that stretch it comes nearest at 2.89 eV, where ε is 3.7 + 27i across c and −4.2 + 29i along c."]}, "run_times": {"this_property": ["r²SCAN single point with independent-particle optics (6 atoms, 588 k-points, 147-point k-mesh for the optics, 102 bands, k·p interpolation between the k-points): 37 s on 4 vCPUs (AMD EPYC)."]}}